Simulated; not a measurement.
{"formula": "KTl2ZnF5", "space_group": "Immm", "property": "refractive index and optical absorption", "method": {"name": "r²SCAN by independent particles, moved to HSE06's gap, without excitons, local fields, phonons or spin–orbit coupling", "program": "dft", "known_error": "In our tests on 54 crystals with direct gaps over 1.2 eV, it missed the refractive index measured below the gap by 3% on average, while Abbe numbers were about a quarter too high, and absorption near the edge was often only half the measured."}, "notes": ["If p, d or f levels of Tl form a band edge, spin–orbit coupling mixes them, which can brighten a weak or forbidden transition, though not one that parity forbids, and can shrink the spread between polarisations.", "The onsets share the error of HSE06's gap. In our tests on ten halides of Tl or Pb, HSE06 without spin–orbit coupling missed the measured gap by 0.3 eV on average, either way.", "In our tests on five halides of Tl or Pb, HSE06's gap with the coupling was 0.4 to 1.0 eV narrower than the measured one.", "Coordinates of k are in the reciprocal axes of the conventional cell.", "The remaining notes are on the crystal's structure and ground state.", "Without spin–orbit coupling, the gap in r²SCAN of a halide of Tl or Pb is typically about 10% too narrow.", "With spin–orbit coupling a gap in r²SCAN is usually too narrow, so it needn't be nearer the real one than the gap without."], "caution": "Some of these results are doubtful; see the notes after them.", "structure": {"cell": {"a": 3.983, "b": 6.014, "c": 13.21}, "sites": [["K", "2a", 0, 0, 0], ["Tl", "4j", 0.5, 0, 0.2921], ["Zn", "2c", 0.5, 0.5, 0], ["F", "2d", 0.5, 0, 0.5], ["F", "8l", 0, 0.2369, 0.3901]], "relaxed_in": "r²SCAN", "starting_structure": "a calculated one from the Alexandria database"}, "values": {"refractive_index_at_long_wavelengths": 1.77, "electronic_permittivity": 3.14, "refractive_index_at_589_nm": 1.81, "refractive_index_at_589_nm_by_polarisation": {"along a": 1.84, "along b": 1.82, "along c": 1.78}, "birefringence_at_long_wavelengths": 0.047, "birefringence_at_589_nm": 0.06, "abbe_number": 25, "onset_of_direct_absorption_at_1_per_μm_eV": 4.58, "onset_above_band_gap_eV": 0.14, "onset_of_direct_absorption_at_10_per_μm_eV": 4.85, "direct_absorption_at_589_nm_per_μm": 0, "efficiency_of_an_ideal_solar_cell_0.5_μm_thick_by_direct_absorption_percent": 0.0}, "ground_state": {"method": "r²SCAN", "program": "dft", "energy_above_hull_meV_per_atom": 46, "magnetic_order": "none"}, "notes_on_the_results": {"notes": ["Every transition is moved up by 0.79 eV, which makes the least direct gap 4.44 eV, as in HSE06. That is also its band gap.", "The transition across r²SCAN's least direct gap, at the zone-boundary point k = (0.5, 0.5, 0), is forbidden or nearly so: its Kane energy 2|p|²/m is under 0.01 eV. The first transition at that point whose mean Kane energy is 1 eV or more lies 0.16 eV higher.", "Some polarisation reaches 1 per μm at 4.55 eV, and at 4.90 eV all of them do, a spread of 0.34 eV. By axis, it is first reached at 4.55 eV along a, 4.59 eV along b and 4.90 eV along c.", "Up to 11 eV, the mean ε₂, smoothed by 0.1 eV, has peaks of 4.0 at 5.5 eV and 3.1 at 7.5 eV.", "Spin–orbit coupling, which is left out, narrows the least direct gap by 0.15 eV, and may move the onsets by as much."]}, "run_times": {"this_property": ["HSE06 single point with band energies (9 atoms, 45 k-points, bands at 7 k-points): 9 s on 16 vCPUs (Intel Xeon).", "r²SCAN single point with independent-particle optics (9 atoms, 135 k-points, 74 bands, k·p interpolation between the k-points): 18 s on 4 vCPUs (AMD EPYC).", "r²SCAN single point with independent-particle optics (9 atoms, 135 k-points, 1 k-point for the optics, 18 empty bands): 11 s on 4 vCPUs (AMD EPYC).", "Together these used 4.3 vCPU-minutes."]}}